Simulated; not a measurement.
{"formula": "TcP3", "space_group": "Pnma", "property": "infrared spectrum", "method": {"name": "r²SCAN, from the harmonic vibrations at Γ and the Born charges", "program": "dft", "known_error": "In our tests of r²SCAN on 200 measured infrared and Raman lines of 41 crystals, half of the frequencies were within 1.6% and nine in ten within 7%, soft ones worst, but no intensity was compared with a measurement."}, "notes": ["By symmetry, the optical modes are 8Ag + 4B1g + 8B2g + 4B3g, seen in Raman spectra alone; 7B1u + 3B2u + 7B3u, seen in infrared spectra alone; and 4Au, seen in neither.", "Only a few kinds of bond are examined in naming a mode's motion, so it may also stretch others.", "The lines are at their harmonic, transverse frequencies. Stability away from Γ wasn't calculated. Intensities are areas, averaged over directions and for a mole of the formula as it's written. A relative one has the largest as 100, and is null where symmetry forbids the line. Brackets give the direction of the field that is absorbed. Only the main shares of the kinetic energy are given."], "caution": "The crystal's structure or ground state is in some doubt; see the notes after the results.", "values": {"infrared_active_lines": 17, "strongest_line_cm-1": 233, "its_intensity_km_per_mol": 1125, "total_intensity_km_per_mol": 3316, "highest_polar_longitudinal_frequency_cm-1": 511, "lines": [{"frequency_cm-1": 84, "symmetry": "B3g", "relative_intensity": null, "raman_active": true, "kinetic_energy": "Tc 59%, P 41%"}, {"frequency_cm-1": 101, "symmetry": "Au", "relative_intensity": null, "raman_active": false, "kinetic_energy": "P 60%, Tc 40%"}, {"frequency_cm-1": 105, "symmetry": "Ag", "relative_intensity": null, "raman_active": true, "kinetic_energy": "Tc 58%, P 42%"}, {"frequency_cm-1": 123, "symmetry": "B3u (∥ a)", "relative_intensity": 0, "raman_active": false, "kinetic_energy": "P 55%, Tc 45%"}, {"frequency_cm-1": 152, "symmetry": "B2g", "relative_intensity": null, "raman_active": true, "kinetic_energy": "Tc 68%, P 32%"}, {"frequency_cm-1": 166, "symmetry": "B1g", "relative_intensity": null, "raman_active": true, "kinetic_energy": "Tc 84%, P 16%"}, {"frequency_cm-1": 176, "symmetry": "B2u (∥ b)", "relative_intensity": 0, "raman_active": false, "kinetic_energy": "P 97%"}, {"frequency_cm-1": 186, "symmetry": "B2g", "relative_intensity": null, "raman_active": true, "kinetic_energy": "Tc 64%, P 36%"}, {"frequency_cm-1": 187, "symmetry": "B1u (∥ c)", "relative_intensity": 0, "raman_active": false, "kinetic_energy": "Tc 60%, P 40%"}, {"frequency_cm-1": 195, "symmetry": "Au", "relative_intensity": null, "raman_active": false, "kinetic_energy": "P 72%, Tc 28%", "motion": "stretches Tc–P"}, {"frequency_cm-1": 201, "symmetry": "B1g", "relative_intensity": null, "raman_active": true, "kinetic_energy": "P 99%", "motion": "stretches Tc–P"}, {"frequency_cm-1": 209, "symmetry": "Au", "relative_intensity": null, "raman_active": false, "kinetic_energy": "P 85%"}, {"frequency_cm-1": 220, "symmetry": "Ag", "relative_intensity": null, "raman_active": true, "kinetic_energy": "Tc 97%"}, {"frequency_cm-1": 229, "symmetry": "B3g", "relative_intensity": null, "raman_active": true, "kinetic_energy": "P 67%, Tc 33%", "motion": "stretches Tc–P"}, {"frequency_cm-1": 233, "symmetry": "B2u (∥ b)", "relative_intensity": 100, "raman_active": false, "kinetic_energy": "P 63%, Tc 37%", "motion": "stretches Tc–P"}, {"frequency_cm-1": 244, "symmetry": "B1u (∥ c)", "relative_intensity": 0, "raman_active": false, "kinetic_energy": "P 81%, Tc 19%"}, {"frequency_cm-1": 245, "symmetry": "B2g", "relative_intensity": null, "raman_active": true, "kinetic_energy": "P 73%, Tc 27%"}, {"frequency_cm-1": 257, "symmetry": "B3u (∥ a)", "relative_intensity": 15, "raman_active": false, "kinetic_energy": "P 80%, Tc 20%"}, {"frequency_cm-1": 265, "symmetry": "Ag", "relative_intensity": null, "raman_active": true, "kinetic_energy": "P 92%"}, {"frequency_cm-1": 283, "symmetry": "B3u (∥ a)", "relative_intensity": 18, "raman_active": false, "kinetic_energy": "P 56%, Tc 44%", "motion": "stretches Tc–P"}, {"frequency_cm-1": 290, "symmetry": "B2u (∥ b)", "relative_intensity": 26, "raman_active": false, "kinetic_energy": "P 92%", "motion": "stretches Tc–P"}, {"frequency_cm-1": 297, "symmetry": "B3g", "relative_intensity": null, "raman_active": true, "kinetic_energy": "P 91%", "motion": "stretches Tc–P"}, {"frequency_cm-1": 304, "symmetry": "Au", "relative_intensity": null, "raman_active": false, "kinetic_energy": "P 83%, Tc 17%", "motion": "stretches Tc–P"}, {"frequency_cm-1": 308, "symmetry": "B1u (∥ c)", "relative_intensity": 37, "raman_active": false, "kinetic_energy": "P 69%, Tc 31%"}, {"frequency_cm-1": 309, "symmetry": "B1g", "relative_intensity": null, "raman_active": true, "kinetic_energy": "P 85%, Tc 15%", "motion": "stretches Tc–P"}, {"frequency_cm-1": 326, "symmetry": "B3u (∥ a)", "relative_intensity": 21, "raman_active": false, "kinetic_energy": "P 69%, Tc 31%", "motion": "stretches Tc–P"}, {"frequency_cm-1": 340, "symmetry": "B1u (∥ c)", "relative_intensity": 13, "raman_active": false, "kinetic_energy": "P 74%, Tc 26%", "motion": "stretches Tc–P"}, {"frequency_cm-1": 341, "symmetry": "Ag", "relative_intensity": null, "raman_active": true, "kinetic_energy": "P 71%, Tc 29%", "motion": "stretches Tc–P"}, {"frequency_cm-1": 348, "symmetry": "B2g", "relative_intensity": null, "raman_active": true, "kinetic_energy": "P 81%, Tc 19%", "motion": "stretches Tc–P"}, {"frequency_cm-1": 382, "symmetry": "B1u (∥ c)", "relative_intensity": 45, "raman_active": false, "kinetic_energy": "P 90%", "motion": "stretches Tc–P"}, {"frequency_cm-1": 385, "symmetry": "Ag", "relative_intensity": null, "raman_active": true, "kinetic_energy": "P 95%", "motion": "stretches Tc–P"}, {"frequency_cm-1": 439, "symmetry": "B3u (∥ a)", "relative_intensity": 11, "raman_active": false, "kinetic_energy": "P 93%", "motion": "stretches Tc–P"}, {"frequency_cm-1": 440, "symmetry": "B3g", "relative_intensity": null, "raman_active": true, "kinetic_energy": "P 100%", "motion": "stretches P–P"}, {"frequency_cm-1": 440, "symmetry": "B2g", "relative_intensity": null, "raman_active": true, "kinetic_energy": "P 83%, Tc 17%", "motion": "stretches Tc–P"}, {"frequency_cm-1": 440, "symmetry": "B1g", "relative_intensity": null, "raman_active": true, "kinetic_energy": "P 100%", "motion": "stretches P–P"}, {"frequency_cm-1": 444, "symmetry": "B1u (∥ c)", "relative_intensity": 4, "raman_active": false, "kinetic_energy": "P 99%", "motion": "stretches P–P"}, {"frequency_cm-1": 453, "symmetry": "B3u (∥ a)", "relative_intensity": 0, "raman_active": false, "kinetic_energy": "P 100%", "motion": "stretches P–P"}, {"frequency_cm-1": 466, "symmetry": "Ag", "relative_intensity": null, "raman_active": true, "kinetic_energy": "P 100%", "motion": "stretches P–P"}, {"frequency_cm-1": 484, "symmetry": "B2g", "relative_intensity": null, "raman_active": true, "kinetic_energy": "P 100%", "motion": "stretches P–P"}, {"frequency_cm-1": 491, "symmetry": "Ag", "relative_intensity": null, "raman_active": true, "kinetic_energy": "P 99%", "motion": "stretches P–P"}, {"frequency_cm-1": 499, "symmetry": "B1u (∥ c)", "relative_intensity": 3, "raman_active": false, "kinetic_energy": "P 99%", "motion": "stretches P–P and Tc–P"}, {"frequency_cm-1": 503, "symmetry": "B2g", "relative_intensity": null, "raman_active": true, "kinetic_energy": "P 98%", "motion": "stretches P–P and Tc–P"}, {"frequency_cm-1": 510, "symmetry": "B3u (∥ a)", "relative_intensity": 0, "raman_active": false, "kinetic_energy": "P 98%", "motion": "stretches Tc–P and P–P"}, {"frequency_cm-1": 543, "symmetry": "Ag", "relative_intensity": null, "raman_active": true, "kinetic_energy": "P 98%", "motion": "stretches P–P and Tc–P"}, {"frequency_cm-1": 548, "symmetry": "B2g", "relative_intensity": null, "raman_active": true, "kinetic_energy": "P 98%", "motion": "stretches Tc–P and P–P"}]}, "structure": {"cell": {"a": 15.386, "b": 3.118, "c": 5.14}, "sites": [["Tc", "4c", 0.1504, 0.25, 0.1501], ["P", "4c", 0.0127, 0.25, 0.3531], ["P", "4c", 0.2934, 0.25, 0.9788], ["P", "4c", 0.3817, 0.25, 0.322]], "relaxed_in": "r²SCAN", "starting_structure": "a calculated one from the Materials Project"}, "ground_state": {"method": "r²SCAN", "program": "dft", "energy_above_hull_meV_per_atom": 0, "magnetic_order": "none"}, "notes_on_the_results": {"notes": ["The Born charges, as means over directions and each element's atoms, are −6.93 for Tc and 2.31 for P. A line's dipole needn't follow from the mean Born charges, since their principal values run from 0.75 to 3.72 for P.", "The remaining notes are on the crystal's structure and ground state.", "Learned potentials relaxed some other structures of this formula and put them higher, and DFT didn't calculate them, so one may still be lower.", "At its size, the gap in r²SCAN is typically 20 to 40% too narrow, by our tests, and can be under half the real one."]}, "run_times": {"this_property": ["r²SCAN DFPT Γ-point phonons, permittivity and Born charges with their ground state (16 atoms, 144 k-points, 486-point k-mesh for the density and further k-points of its own for the field's response): 4.0 min on 16 vCPUs (Intel Xeon)."]}}